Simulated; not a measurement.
{"material": "amorphous SiO₂/largely crystalline HfO₂ with an oxide layer of Hg", "family": "dipole layers between amorphous silica and largely crystalline hafnia", "design": {"dopant": "Hg", "codopant": null, "share": 50}, "added_cations_1e14_per_cm2": {"Hg": 7.26}, "method": "Learned potentials made this structure. NEP89 quenched the two films, and PET-MAD relaxed them, and then, with every mass set to 25 u, melted the middle of the stack at 5000 K, held it at 3200 K for 4.5 ps, cooled it to 1400 K in 9 ps and then to 100 K, and relaxed it. r²SCAN at 500 eV (PAW, Γ point, dipole correction) then relaxed it for up to 12 steps, towards 0.12 eV/Å. Atoms tagged 0 stayed where the potentials put them, and those tagged 2 moved as one body. The undoped stacks' and crystalline oxides' values were calculated beforehand in the DFT code, with the same PAW files. A threshold shift is the vacuum step of a blank, which is the same stack with a layer of HfO₂, less this stack's.", "check_against_measurements": "This method missed its check: for six elements, differences between mean shifts were 0.32 V off, where 0.25 was allowed and predicting no change gives 0.44. That supports a large change's direction, and not its size. The other quantities are unchecked. No measured shift was compared for Hg.", "limits": "There is no silicon channel, gate metal or fixed charge, and the layer was put at the interface by hand. The potentials have no explicit long-range electrostatics. PET-MAD's energies favour large dipoles more than r²SCAN's do, so it probably exaggerates differences between layers. The slab's free faces can set its gap. The melt's height is fixed by an assumed volume for each oxide, which the added thickness mostly repeats.", "note": "This is one small glass. Its step scatters from glass to glass by 0.6 to 1.2 V, depending on the layer, so only the mean of many is a prediction. A state's shares are as the DFT code divides it among the atoms, and another division would give other shares.", "zero_of_the_shifts": "The blank only adds HfO₂ to HfO₂, which should shift nothing, yet its vacuum step lies 0.26 ± 0.05 V from that of the stack with no layer, for an unknown cause. So the zero of these shifts is unsure by about that much, and those from the blank were mostly more negative than the measured ones.", "left_out_of_the_mean_because": "the gap was under 0.2 eV", "r2SCAN": {"vacuum_step_hafnia_less_silica_eV": -0.897, "slab_gap_eV": 0.014, "highest_filled_state_shares": {"O": 0.94, "Si": 0.0, "Hf": 0.04, "Hg": 0.02}, "lowest_empty_state_shares": {"O": 0.91, "Si": 0.0, "Hf": 0.03, "Hg": 0.05}, "threshold_shift_V": -0.747, "largest_force_left_eV_per_angstrom": 0.094, "dopants": {"Hg": {"effective_coordination_number": 2.17, "oxygen_bond_angstrom": 2.085, "share_of_its_oxygens_on_Si": 0.62, "share_of_its_oxygens_on_Hf": 0.38}}, "Si_O_Si_bridges": 43, "oxygens_on_one_Si": 10, "O_O_bonds": 0}, "structure_from_the_learned_potentials": {"cell_angstrom": [10.5, 10.5, 29.0], "elements": "O Si Si O O Si Si O O Si O O Si O O O O O Si O O O O O O O O O Si O O Si O O O Si Si O O O Si O O O Si O O Si O O Si Si Si O Si O O O O Si O O Si Si Si O Si Si O O O O O O Hf O Hf Hf O O O O Hf Hf O Hf O O O O O O Hf Hf O O Hf Hf O O Hf O O Hf Hf O O O O Hf Hf O O Hf O O Hf O O O O O Hf O O Hf O Hf O Hf O O O O Hf O O O Hf O O O O Hf O O Hg Hg O Hg O Hg O Hg O Hg O Hg O Hg", "tags": "0111010000010110100011110101010100000000111101111010001110010101110110011122112221212211122212112211221222211112112111221212121112222212112211211111111111111111", "positions_angstrom": [[0.079, 10.281, 7.631], [3.641, 5.42, 15.323], [7.675, 4.376, 11.463], [0.78, 3.898, 9.805], [1.404, 2.57, 7.427], [6.738, 3.721, 8.948], [5.028, 10.358, 6.996], [2.867, 2.865, 5.317], [10.083, 4.404, 7.651], [9.795, 4.608, 6.04], [2.537, 8.238, 8.4], [7.972, 3.631, 10.014], [1.362, 2.436, 5.806], [7.687, 8.517, 11.9], [3.87, 1.265, 10.07], [9.0, 10.304, 5.472], [8.945, 5.177, 12.084], [5.268, 10.115, 8.575], [1.043, 3.939, 8.227], [8.203, 4.44, 5.688], [8.372, 9.381, 9.392], [6.438, 5.468, 11.218], [9.334, 0.446, 12.573], [0.821, 8.665, 10.174], [4.459, 1.349, 6.692], [0.562, 2.409, 11.948], [0.972, 0.906, 5.416], [6.043, 10.094, 10.856], [0.024, 10.211, 5.994], [1.436, 5.278, 12.278], [4.045, 9.175, 6.463], [4.21, 2.709, 10.756], [6.815, 3.069, 7.472], [0.403, 8.743, 5.473], [2.076, 5.134, 7.832], [9.358, 0.05, 8.684], [3.682, 5.298, 8.054], [0.218, 3.483, 5.279], [10.279, 6.094, 5.59], [7.656, 1.917, 5.353], [5.875, 6.141, 9.822], [0.189, 6.941, 14.069], [4.339, 2.389, 12.335], [3.068, 3.889, 10.675], [0.621, 7.326, 6.213], [4.293, 5.75, 9.542], [4.988, 6.32, 15.354], [4.615, 10.324, 10.069], [2.014, 7.939, 12.392], [2.228, 7.192, 6.002], [1.948, 9.134, 11.283], [4.264, 2.882, 6.163], [7.805, 0.562, 6.217], [8.265, 0.832, 7.762], [10.476, 0.962, 11.554], [5.486, 3.172, 9.849], [6.614, 5.319, 8.629], [6.435, 10.212, 6.213], [4.238, 3.925, 7.421], [1.587, 6.63, 13.238], [4.31, 6.599, 7.301], [7.304, 3.224, 12.555], [3.308, 7.849, 7.011], [1.732, 4.827, 10.738], [1.227, 7.565, 9.065], [10.002, 0.84, 9.959], [7.058, 3.302, 5.901], [7.173, 8.934, 10.433], [6.281, 7.703, 9.787], [5.545, 3.432, 5.284], [0.199, 7.421, 7.797], [1.31, 10.488, 11.842], [3.37, 0.319, 15.576], [10.31, 6.195, 17.747], [4.248, 3.777, 22.195], [0.366, 3.78, 23.67], [5.612, 8.986, 19.454], [3.255, 6.881, 18.376], [5.663, 5.532, 21.712], [3.134, 5.527, 21.907], [2.808, 0.276, 23.718], [8.448, 7.19, 16.087], [6.911, 2.026, 23.296], [3.531, 3.681, 18.269], [8.385, 5.528, 21.908], [6.912, 9.026, 23.296], [3.468, 9.334, 10.702], [9.699, 7.3, 20.115], [6.553, 8.05, 17.67], [8.057, 7.276, 23.719], [5.617, 3.78, 23.668], [5.66, 2.03, 21.71], [6.597, 6.25, 16.529], [1.663, 9.025, 23.297], [3.928, 3.934, 14.702], [4.49, 3.817, 20.071], [1.662, 5.526, 23.298], [4.249, 7.278, 22.197], [4.037, 8.842, 18.012], [4.9, 2.286, 17.886], [1.662, 2.026, 23.296], [0.366, 0.28, 23.669], [6.841, 0.069, 19.138], [9.499, 3.777, 22.196], [9.498, 7.279, 22.196], [0.366, 7.282, 23.672], [0.412, 2.031, 21.712], [10.094, 3.851, 19.962], [9.776, 8.782, 17.914], [8.309, 7.445, 18.526], [6.205, 5.268, 19.699], [3.135, 9.026, 21.908], [7.663, 5.584, 18.215], [0.504, 5.677, 19.56], [8.058, 0.276, 23.718], [0.614, 2.922, 14.775], [2.538, 9.697, 16.963], [7.017, 3.453, 19.662], [2.807, 7.274, 23.72], [3.134, 2.029, 21.906], [0.686, 9.538, 15.744], [8.384, 9.028, 21.907], [10.438, 7.642, 16.32], [2.808, 3.776, 23.721], [5.064, 5.584, 18.056], [9.498, 0.278, 22.194], [9.878, 0.312, 20.119], [0.23, 2.026, 19.302], [1.494, 10.419, 18.492], [4.247, 0.278, 22.195], [5.616, 0.282, 23.668], [0.413, 5.532, 21.713], [8.384, 2.028, 21.906], [5.616, 7.28, 23.671], [0.408, 9.127, 19.567], [0.412, 9.03, 21.712], [4.508, 0.237, 20.136], [4.389, 7.255, 20.065], [6.913, 5.526, 23.297], [5.663, 9.03, 21.713], [6.991, 7.357, 20.036], [7.123, 4.42, 15.78], [8.058, 3.776, 23.72], [5.87, 1.76, 19.537], [1.973, 2.575, 18.611], [1.691, 7.56, 19.532], [0.336, 0.981, 15.34], [7.431, 0.477, 13.408], [2.005, 7.722, 16.848], [8.374, 3.283, 16.858], [9.704, 2.03, 17.63], [9.837, 3.852, 13.437], [2.365, 5.192, 19.198], [2.402, 2.544, 13.368], [2.635, 6.242, 14.351], [5.795, 3.686, 13.871], [1.613, 6.286, 9.994], [5.244, 0.41, 14.769], [2.985, 5.163, 16.775], [9.158, 7.618, 12.864]]}, "structure_after_r2SCAN": {"cell_angstrom": [10.5, 10.5, 29.0], "elements": "O Si Si O O Si Si O O Si O O Si O O O O O Si O O O O O O O O O Si O O Si O O O Si Si O O O Si O O O Si O O Si O O Si Si Si O Si O O O O Si O O Si Si Si O Si Si O O O O O O Hf O Hf Hf O O O O Hf Hf O Hf O O O O O O Hf Hf O O Hf Hf O O Hf O O Hf Hf O O O O Hf Hf O O Hf O O Hf O O O O O Hf O O Hf O Hf O Hf O O O O Hf O O O Hf O O O O Hf O O Hg Hg O Hg O Hg O Hg O Hg O Hg O Hg", "tags": "0111010000010110100011110101010100000000111101111010001110010101110110011122112221212211122212112211221222211112112111221212121112222212112211211111111111111111", "positions_angstrom": [[0.079, 10.281, 7.631], [3.905, 5.574, 15.126], [7.807, 4.46, 11.373], [0.782, 3.904, 9.806], [1.404, 2.57, 7.427], [6.781, 3.76, 8.922], [5.028, 10.358, 6.996], [2.867, 2.865, 5.317], [10.083, 4.404, 7.651], [9.795, 4.608, 6.04], [2.537, 8.238, 8.4], [8.058, 3.701, 9.933], [1.362, 2.436, 5.806], [7.738, 8.496, 11.878], [3.935, 1.283, 10.08], [9.0, 10.304, 5.472], [9.082, 5.276, 11.962], [5.268, 10.115, 8.575], [1.043, 3.939, 8.227], [8.203, 4.44, 5.688], [8.401, 9.373, 9.385], [6.522, 5.499, 11.171], [9.517, 0.315, 12.559], [0.84, 8.696, 10.159], [4.459, 1.349, 6.692], [0.58, 2.427, 11.947], [0.972, 0.906, 5.416], [6.103, 10.119, 10.848], [0.024, 10.211, 5.994], [1.55, 5.289, 12.241], [4.045, 9.175, 6.463], [4.263, 2.74, 10.715], [6.815, 3.069, 7.472], [0.403, 8.743, 5.473], [2.076, 5.134, 7.832], [9.358, 0.05, 8.684], [3.682, 5.298, 8.054], [0.218, 3.483, 5.279], [10.279, 6.094, 5.59], [7.656, 1.917, 5.353], [5.897, 6.166, 9.792], [0.35, 6.995, 13.974], [4.391, 2.47, 12.31], [3.095, 3.882, 10.59], [0.621, 7.326, 6.213], [4.314, 5.764, 9.542], [5.255, 6.464, 15.113], [4.677, 10.343, 10.064], [2.11, 7.993, 12.305], [2.228, 7.192, 6.002], [2.023, 9.18, 11.201], [4.264, 2.882, 6.163], [7.805, 0.562, 6.217], [8.265, 0.832, 7.762], [10.569, 0.964, 11.512], [5.559, 3.199, 9.854], [6.62, 5.35, 8.587], [6.435, 10.212, 6.213], [4.238, 3.925, 7.421], [1.731, 6.672, 13.124], [4.31, 6.599, 7.301], [7.505, 3.298, 12.48], [3.308, 7.849, 7.011], [1.77, 4.834, 10.688], [1.223, 7.578, 9.056], [10.017, 0.856, 9.946], [7.058, 3.302, 5.901], [7.204, 8.938, 10.424], [6.294, 7.728, 9.772], [5.545, 3.432, 5.284], [0.199, 7.421, 7.797], [1.456, 10.568, 11.74], [3.511, 0.596, 15.355], [10.6, 6.358, 17.527], [4.589, 3.955, 21.95], [0.707, 3.958, 23.424], [5.88, 9.166, 19.206], [3.542, 7.063, 18.127], [6.005, 5.71, 21.467], [3.475, 5.705, 21.662], [3.149, 0.454, 23.472], [8.707, 7.364, 15.921], [7.253, 2.204, 23.05], [3.81, 3.852, 18.009], [8.726, 5.705, 21.662], [7.254, 9.203, 23.05], [3.543, 9.329, 10.642], [10.0, 7.462, 19.86], [6.864, 8.188, 17.512], [8.398, 7.453, 23.474], [5.958, 3.958, 23.422], [6.002, 2.208, 21.465], [6.87, 6.382, 16.29], [2.004, 9.202, 23.052], [4.168, 4.055, 14.603], [4.841, 3.955, 19.798], [2.004, 5.704, 23.053], [4.59, 7.455, 21.951], [4.334, 9.029, 17.751], [5.238, 2.503, 17.618], [2.004, 2.204, 23.05], [0.708, 0.458, 23.424], [7.117, 0.265, 18.952], [9.841, 3.955, 21.95], [9.84, 7.456, 21.95], [0.707, 7.459, 23.426], [0.753, 2.208, 21.467], [10.419, 4.024, 19.725], [10.094, 8.947, 17.666], [8.701, 7.548, 18.235], [6.516, 5.418, 19.457], [3.476, 9.204, 21.662], [7.962, 5.706, 17.968], [0.843, 5.828, 19.343], [8.399, 0.453, 23.473], [0.788, 3.093, 14.704], [2.803, 9.879, 16.719], [7.369, 3.629, 19.454], [3.148, 7.452, 23.475], [3.475, 2.206, 21.661], [0.969, 9.679, 15.501], [8.726, 9.205, 21.662], [10.774, 7.802, 16.08], [3.15, 3.954, 23.476], [5.384, 5.777, 17.806], [9.839, 0.456, 21.949], [10.177, 0.476, 19.87], [0.544, 2.193, 19.097], [1.804, 10.591, 18.267], [4.589, 0.455, 21.949], [5.957, 0.459, 23.423], [0.755, 5.709, 21.468], [8.726, 2.206, 21.66], [5.957, 7.458, 23.426], [0.713, 9.305, 19.332], [0.754, 9.208, 21.466], [4.821, 0.426, 19.859], [4.723, 7.446, 19.807], [7.254, 5.704, 23.052], [6.004, 9.208, 21.467], [7.298, 7.513, 19.74], [7.468, 4.617, 15.512], [8.4, 3.954, 23.475], [6.165, 2.003, 19.294], [2.281, 2.74, 18.356], [2.002, 7.732, 19.286], [0.535, 1.116, 15.173], [7.616, 0.528, 13.322], [2.304, 7.884, 16.591], [8.712, 3.472, 16.603], [9.984, 2.218, 17.45], [9.943, 3.962, 13.367], [2.711, 5.366, 18.993], [2.501, 2.636, 13.333], [2.856, 6.351, 14.18], [5.971, 3.742, 13.73], [1.605, 6.3, 9.98], [5.386, 0.623, 14.555], [3.26, 5.365, 16.587], [9.294, 7.684, 12.776]]}, "run_times": ["melt and quench of 2 cells with the learned potential PET-MAD, 64 runs (160 atoms): 2,447 to 7,797 s each on 4 vCPUs (AMD EPYC, Intel Xeon).", "r²SCAN relaxation, 121 runs (160 atoms): 114 to 1,939 s each on 16 vCPUs (AMD EPYC, Intel Xeon).", "HSE06 single point, 3 runs (160 atoms): 553 to 1,151 s each on 16 vCPUs (AMD EPYC, Intel Xeon)."]}